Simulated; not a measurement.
{"series": "The cleavage of C11b crystals on (1 1 0)", "what_changes": "the crystal", "about": "These values are gathered from the members' own records, and the series may have further members that aren't given here. A pair of members is compared in the methods that have both. The methods disagree on it if two put it in opposite orders, each by more than any stated margin, and it's otherwise too close to tell if one is within that margin. Signs are counted likewise. A percentage is null where the mean size is within the margin. Agreement between methods doesn't show that they're right.", "quantities": [{"quantity": "the lowest relaxed work of separation, in J/m²", "methods_and_checks": ["The work of separation is the energy to part the crystal at a cut, per unit area, and so is the sum of the two new faces' energies. The rigid one moves the two sides apart with no atom relaxed, and the traction is its slope with the opening. r²SCAN relaxed a member in VASP 6.6.1 (a patched build), and any other functional is a single point on its structures, strained to its own lattice but for HSE06 and r²SCAN+rVV10. The main method missed its check against published measurements, most of them taken from abstracts or at second hand: Griffith's toughness was off by 64% (1.3 MPa√m) at the median of 12 measured planes of metallic crystals, and too low in 9, as plastic flow adds to the real one, and the order was right in 60% of the pairs whose measurements differ by over 30%. The plane of lowest toughness was one that is seen to cleave most readily in 36 of 47 crystals."], "members": [{"member": "MoSi2", "r2SCAN": 4.59, "PBEsol": 4.88, "RPBE": 4.03, "r2SCAN+rVV10": 5.16}, {"member": "WSi2", "r2SCAN": 4.89, "PBEsol": 5.12, "RPBE": 4.27, "r2SCAN+rVV10": 5.47}], "agreement": {"margin": 0.03, "all methods": {"on_each_member's_sign": {"agree": 2, "disagree": 0}, "on_each_pair's_order": {"agree": 1, "disagree": 0}}, "PBEsol against r2SCAN": {"on_each_member's_sign": {"agree": 2, "disagree": 0}, "on_each_pair's_order": {"agree": 1, "disagree": 0}, "mean_difference": 0.26, "mean_absolute_difference_as_percent_of_the_mean_size": 5.5, "mean_absolute_difference_in_changes_between_members_as_percent_of_their_mean_size": 20.0}, "RPBE against r2SCAN": {"on_each_member's_sign": {"agree": 2, "disagree": 0}, "on_each_pair's_order": {"agree": 1, "disagree": 0}, "mean_difference": -0.59, "mean_absolute_difference_as_percent_of_the_mean_size": 12.4, "mean_absolute_difference_in_changes_between_members_as_percent_of_their_mean_size": 20.0}, "r2SCAN+rVV10 against r2SCAN": {"on_each_member's_sign": {"agree": 2, "disagree": 0}, "on_each_pair's_order": {"agree": 1, "disagree": 0}, "mean_difference": 0.575, "mean_absolute_difference_as_percent_of_the_mean_size": 12.1, "mean_absolute_difference_in_changes_between_members_as_percent_of_their_mean_size": 3.3}}}, {"quantity": "the rigid work of separation, in J/m²", "methods_and_checks": ["The work of separation is the energy to part the crystal at a cut, per unit area, and so is the sum of the two new faces' energies. The rigid one moves the two sides apart with no atom relaxed, and the traction is its slope with the opening. r²SCAN relaxed a member in VASP 6.6.1 (a patched build), and any other functional is a single point on its structures, strained to its own lattice but for HSE06 and r²SCAN+rVV10. The main method missed its check against published measurements, most of them taken from abstracts or at second hand: Griffith's toughness was off by 64% (1.3 MPa√m) at the median of 12 measured planes of metallic crystals, and too low in 9, as plastic flow adds to the real one, and the order was right in 60% of the pairs whose measurements differ by over 30%. The plane of lowest toughness was one that is seen to cleave most readily in 36 of 47 crystals."], "members": [{"member": "MoSi2", "r2SCAN": 4.74, "PBEsol": 5.03, "RPBE": 4.18, "r2SCAN+rVV10": 5.31}, {"member": "WSi2", "r2SCAN": 5.17, "PBEsol": 5.39, "RPBE": 4.55, "r2SCAN+rVV10": 5.76}], "agreement": {"margin": 0.03, "all methods": {"on_each_member's_sign": {"agree": 2, "disagree": 0}, "on_each_pair's_order": {"agree": 1, "disagree": 0}}, "PBEsol against r2SCAN": {"on_each_member's_sign": {"agree": 2, "disagree": 0}, "on_each_pair's_order": {"agree": 1, "disagree": 0}, "mean_difference": 0.255, "mean_absolute_difference_as_percent_of_the_mean_size": 5.1, "mean_absolute_difference_in_changes_between_members_as_percent_of_their_mean_size": 16.3}, "RPBE against r2SCAN": {"on_each_member's_sign": {"agree": 2, "disagree": 0}, "on_each_pair's_order": {"agree": 1, "disagree": 0}, "mean_difference": -0.59, "mean_absolute_difference_as_percent_of_the_mean_size": 11.9, "mean_absolute_difference_in_changes_between_members_as_percent_of_their_mean_size": 14.0}, "r2SCAN+rVV10 against r2SCAN": {"on_each_member's_sign": {"agree": 2, "disagree": 0}, "on_each_pair's_order": {"agree": 1, "disagree": 0}, "mean_difference": 0.58, "mean_absolute_difference_as_percent_of_the_mean_size": 11.7, "mean_absolute_difference_in_changes_between_members_as_percent_of_their_mean_size": 4.7}}}, {"quantity": "the peak of the rigid traction, in GPa", "methods_and_checks": ["The work of separation is the energy to part the crystal at a cut, per unit area, and so is the sum of the two new faces' energies. The rigid one moves the two sides apart with no atom relaxed, and the traction is its slope with the opening. r²SCAN relaxed a member in VASP 6.6.1 (a patched build), and any other functional is a single point on its structures, strained to its own lattice but for HSE06 and r²SCAN+rVV10. The main method missed its check against published measurements, most of them taken from abstracts or at second hand: Griffith's toughness was off by 64% (1.3 MPa√m) at the median of 12 measured planes of metallic crystals, and too low in 9, as plastic flow adds to the real one, and the order was right in 60% of the pairs whose measurements differ by over 30%. The plane of lowest toughness was one that is seen to cleave most readily in 36 of 47 crystals."], "members": [{"member": "MoSi2", "r2SCAN": 35.8, "PBEsol": 37.4, "RPBE": 33.0, "r2SCAN+rVV10": 37.0}, {"member": "WSi2", "r2SCAN": 38.9, "PBEsol": 39.9, "RPBE": 35.6, "r2SCAN+rVV10": 40.2}], "agreement": {"margin": 0.3, "all methods": {"on_each_member's_sign": {"agree": 2, "disagree": 0}, "on_each_pair's_order": {"agree": 1, "disagree": 0}}, "PBEsol against r2SCAN": {"on_each_member's_sign": {"agree": 2, "disagree": 0}, "on_each_pair's_order": {"agree": 1, "disagree": 0}, "mean_difference": 1.3, "mean_absolute_difference_as_percent_of_the_mean_size": 3.5, "mean_absolute_difference_in_changes_between_members_as_percent_of_their_mean_size": 19.4}, "RPBE against r2SCAN": {"on_each_member's_sign": {"agree": 2, "disagree": 0}, "on_each_pair's_order": {"agree": 1, "disagree": 0}, "mean_difference": -3.05, "mean_absolute_difference_as_percent_of_the_mean_size": 8.2, "mean_absolute_difference_in_changes_between_members_as_percent_of_their_mean_size": 16.1}, "r2SCAN+rVV10 against r2SCAN": {"on_each_member's_sign": {"agree": 2, "disagree": 0}, "on_each_pair's_order": {"agree": 1, "disagree": 0}, "mean_difference": 1.25, "mean_absolute_difference_as_percent_of_the_mean_size": 3.3, "mean_absolute_difference_in_changes_between_members_as_percent_of_their_mean_size": 3.2}}}, {"quantity": "Griffith's toughness at its least, in MPa√m", "methods_and_checks": ["The work of separation is the energy to part the crystal at a cut, per unit area, and so is the sum of the two new faces' energies. The rigid one moves the two sides apart with no atom relaxed, and the traction is its slope with the opening. r²SCAN relaxed a member in VASP 6.6.1 (a patched build), and any other functional is a single point on its structures, strained to its own lattice but for HSE06 and r²SCAN+rVV10. The main method missed its check against published measurements, most of them taken from abstracts or at second hand: Griffith's toughness was off by 64% (1.3 MPa√m) at the median of 12 measured planes of metallic crystals, and too low in 9, as plastic flow adds to the real one, and the order was right in 60% of the pairs whose measurements differ by over 30%. The plane of lowest toughness was one that is seen to cleave most readily in 36 of 47 crystals."], "members": [{"member": "MoSi2", "r2SCAN": 1.4}, {"member": "WSi2", "r2SCAN": 1.5}]}]}